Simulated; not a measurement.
{"formula": "CaAgIn", "space_group": "Imm2", "property": "electric field gradients and quadrupole couplings", "method": {"name": "r²SCAN", "program": "dft", "known_error": "In our tests on 74 crystals, 83 quadrupole couplings of various elements lay typically 10% from the measured ones, and within 25% four times in five, though small ones can be far off."}, "notes": ["The gradients are for atoms at rest. Vzz is the tensor's principal value of largest size. A coupling is the size of eQVzz/h, for the isotope's tabulated quadrupole moment Q (Stone, IAEA, INDC(NDS)-0833, 2021). A site's number counts its element's sites in the structure's order.", "Spin–orbit coupling is left out, which can move the gradients at and beside In. In our tests it moved some heavy elements' by next to nothing, and Bi's in Bi₂Se₃ by over half."], "caution": "Some of these results are doubtful; see the notes after them.", "values": {"sites": {"Ca1": {"Vzz_1e21_V_per_m2": -0.44, "asymmetry": 0.02, "isotope": "43Ca", "quadrupole_coupling_size_MHz": 0.432, "highest_NQR_line_MHz": 0.092}, "Ca2": {"Vzz_1e21_V_per_m2": -0.86, "asymmetry": 0.83, "isotope": "43Ca", "quadrupole_coupling_size_MHz": 0.845, "highest_NQR_line_MHz": 0.168}, "Ag": {"Vzz_1e21_V_per_m2": 8.6, "asymmetry": 0.31}, "In": {"Vzz_1e21_V_per_m2": 3.45, "asymmetry": 0.69, "Vzz_axis": "at 77° to its shortest bond (to Ag)", "isotope": "115In", "quadrupole_coupling_size_MHz": 64.3, "highest_NQR_line_MHz": 10.3}}}, "structure": {"cell": {"a": 4.832, "b": 7.577, "c": 8.174}, "sites": [["Ca", "2a", 0, 0, 0], ["Ca", "2b", 0, 0.5, 0.0939], ["Ag", "4d", 0, 0.1992, 0.3808], ["In", "4d", 0, 0.3025, 0.7099]], "relaxed_in": "r²SCAN", "starting_structure": "a calculated one from the Open Quantum Materials Database"}, "ground_state": {"method": "r²SCAN", "program": "dft", "energy_above_hull_meV_per_atom": 0, "magnetic_order": "none"}, "notes_on_the_results": {"notes": ["By Löwdin's projections, In's p orbital along the axis of Vzz holds 0.87 electrons, and the two across it 0.95 each on average. These counts move charge from anions to cations, so they compare only between sites with like neighbours, and to about 0.03 electron. In our tests an imbalance of under 0.2 electron followed the gradient poorly.", "At Ca1, Ca2 and Ag, a coarser mesh of k-points may change the gradient by up to a quarter, or by 0.04 × 10²¹ V/m² where it is small.", "Where the asymmetry is near 1, Vzz's sign and axis say little."]}, "run_times": {"this_property": ["r²SCAN single point with electric field gradients, 2 runs (6 atoms): 13 s (1,296 k-points) and 26 s (2,916 k-points) on 16 vCPUs (AMD EPYC).", "r²SCAN single point (6 atoms, 576 k-points): 34 s on 4 vCPUs (AMD EPYC).", "Together these used 13 vCPU-minutes."]}}